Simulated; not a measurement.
{"material": "amorphous Sr₀.₆Mg₀.₄O₁ on 4H-SiC", "family": "amorphous insulators on GaN and silicon carbide", "design": {"channel": "4H-SiC", "host": "Sr", "guest": "Mg", "share": 0.4, "nitrogen": 0}, "what": "one periodic stack of amorphous Sr₀.₆Mg₀.₄O₁ and 4H-SiC(0001), with two interfaces", "formula": "Mg21Sr31C120H24O64Si120", "method": "Quenched from the melt with the learned potential PET-MAD, and partly relaxed in r²SCAN with the channel's inner planes held. The barriers use this stack's line-up, HSE06 edges for the channel, and dielectric-dependent PBE0 edges for the vibrating glass. The channel is two mirrored halves, whose backs are capped with hydrogen and face each other across a gap.", "check_against_measurements": {"summary": "Barriers for holes were compared with 18 photoemission values from three groups, mostly of simple oxides on GaN. A change of insulator within one group's values was 0.63 eV off, against 1.03 eV for predicting no change, but among the metal oxides alone it was hardly better than predicting no change. Barriers for electrons failed the same check (1.6 eV off, no better than no change), and oxynitrides, the interface's own dipole and the other properties are unchecked.", "properties": {"barrier for holes": {"bar": "missed, with an error in a change of 0.63 eV, where 0.5 was allowed and predicting no change gives 1.03", "least_change_taken_as_resolved": "0.65 eV"}}, "failed": {"barrier for electrons": "an error in a change of 1.63 eV, against a bar of 0.50 and 1.60 for predicting no change"}}, "known_limit": "Against 12 measured cases on GaN and SiC, ten of this method's conduction edges were within about 0.8 eV, as often high as low. MgO's was about 3 eV too low, and that of an oxide of Al and Ti 1.5 eV too high. So a change in the barrier for electrons between insulators was no better than predicting none.", "caveats": ["By our own rule, a cell is partly crystallised if its cations' strongest Bragg peak is over half a perfect crystal's. Glassy ones have 0.15 to 0.4 of it, and some lie between.", "The hybrid's gaps of these glasses can miss those of real films by about 2 eV either way. Silica's is 9.9 eV against a measured 8.9 (Afanas'ev and Stesmans, 2000), and MgO's barriers on GaN are 2.3 eV for holes and 0.1 for electrons, against a measured 1.2 and 2.8 (Supardan and colleagues, 2019)."], "quench_ps": 13.8, "partly_crystallised": false, "strongest_bragg_peak_of_the_cations": 0.188, "barriers_ev": {"electrons": -1.122, "holes": 2.916}, "r2scan_gap_at_one_k_point_ev": 1.031, "largest_force_left_ev_angstrom": 0.116, "structure_from_learned_potential": {"lattice_angstrom": [[9.228, 5.328, 0.0], [-9.228, 5.328, 0.0], [0.0, 0.0, 48.917]], "sites_fractional": [["Si", 0.9968, 0.4968, 0.5599], ["Si", 0.165, 0.8301, 0.5614], ["Si", 0.9982, 0.9984, 0.5611], ["Si", 0.1645, 0.3312, 0.5598], ["Si", 0.3316, 0.6665, 0.5599], ["Si", 0.333, 0.1666, 0.5604], ["Si", 0.4963, 0.498, 0.5615], ["Si", 0.6661, 0.8338, 0.5601], ["Si", 0.4989, 0.0001, 0.5624], ["Si", 0.6641, 0.3338, 0.5605], ["Si", 0.8321, 0.6677, 0.5606], ["Si", 0.8325, 0.165, 0.5594], ["C", 0.1643, 0.6648, 0.5472], ["C", 0.3324, 0.9988, 0.5483], ["C", 0.1647, 0.165, 0.5478], ["C", 0.3314, 0.498, 0.5477], ["C", 0.499, 0.8344, 0.5479], ["C", 0.498, 0.3336, 0.5474], ["C", 0.6635, 0.6642, 0.5479], ["C", 0.8333, 0.9987, 0.5469], ["C", 0.6647, 0.1663, 0.548], ["C", 0.8317, 0.5005, 0.5476], ["C", 0.9993, 0.833, 0.5481], ["C", 0.9997, 0.3319, 0.5468], ["Si", 0.1662, 0.6666, 0.5089], ["Si", 0.3334, 0.9996, 0.5094], ["Si", 0.166, 0.1662, 0.5089], ["Si", 0.3331, 0.4995, 0.5089], ["Si", 0.4998, 0.8341, 0.5092], ["Si", 0.4997, 0.3336, 0.5089], ["Si", 0.6658, 0.6658, 0.5091], ["Si", 0.8335, 0.9996, 0.5087], ["Si", 0.6657, 0.1662, 0.5092], ["Si", 0.833, 0.5003, 0.509], ["Si", 0.9999, 0.8333, 0.5092], ["Si", 0.0002, 0.3332, 0.5085], ["C", 0.1667, 0.5, 0.496], ["C", 0.3333, 0.8333, 0.496], ["C", 0.1667, 1.0, 0.496], ["C", 0.3333, 0.3333, 0.496], ["C", 0.5, 0.6667, 0.496], ["C", 0.5, 0.1667, 0.496], ["C", 0.6667, 0.5, 0.496], ["C", 0.8333, 0.8333, 0.496], ["C", 0.6667, 1.0, 0.496], ["C", 0.8333, 0.3333, 0.496], ["C", 0.0, 0.6667, 0.496], ["C", 0.0, 0.1667, 0.496], ["Si", 0.1667, 0.5, 0.4573], ["Si", 0.3333, 0.8333, 0.4573], ["Si", 0.1667, 1.0, 0.4573], ["Si", 0.3333, 0.3333, 0.4573], ["Si", 0.5, 0.6667, 0.4573], ["Si", 0.5, 0.1667, 0.4573], ["Si", 0.6667, 0.5, 0.4573], ["Si", 0.8333, 0.8333, 0.4573], ["Si", 0.6667, 1.0, 0.4573], ["Si", 0.8333, 0.3333, 0.4573], ["Si", 0.0, 0.6667, 0.4573], ["Si", 0.0, 0.1667, 0.4573], ["C", 0.1667, 0.6667, 0.4444], ["C", 0.3333, 0.0, 0.4444], ["C", 0.1667, 0.1667, 0.4444], ["C", 0.3333, 0.5, 0.4444], ["C", 0.5, 0.8333, 0.4444], ["C", 0.5, 0.3333, 0.4444], ["C", 0.6667, 0.6667, 0.4444], ["C", 0.8333, 0.0, 0.4444], ["C", 0.6667, 0.1667, 0.4444], ["C", 0.8333, 0.5, 0.4444], ["C", 0.0, 0.8333, 0.4444], ["C", 0.0, 0.3333, 0.4444], ["Si", 0.1667, 0.6667, 0.4058], ["Si", 0.3333, 0.0, 0.4058], ["Si", 0.1667, 0.1667, 0.4058], ["Si", 0.3333, 0.5, 0.4058], ["Si", 0.5, 0.8333, 0.4058], ["Si", 0.5, 0.3333, 0.4058], ["Si", 0.6667, 0.6667, 0.4058], ["Si", 0.8333, 0.0, 0.4058], ["Si", 0.6667, 0.1667, 0.4058], ["Si", 0.8333, 0.5, 0.4058], ["Si", 0.0, 0.8333, 0.4058], ["Si", 0.0, 0.3333, 0.4058], ["C", 1.0, 0.5, 0.393], ["C", 0.1667, 0.8333, 0.393], ["C", 0.0, 0.0, 0.393], ["C", 0.1667, 0.3333, 0.393], ["C", 0.3333, 0.6667, 0.393], ["C", 0.3333, 0.1667, 0.393], ["C", 0.5, 0.5, 0.393], ["C", 0.6667, 0.8333, 0.393], ["C", 0.5, 1.0, 0.393], ["C", 0.6667, 0.3333, 0.393], ["C", 0.8333, 0.6667, 0.393], ["C", 0.8333, 0.1667, 0.393], ["Si", 1.0, 0.5, 0.3543], ["Si", 0.1667, 0.8333, 0.3543], ["Si", 0.0, 0.0, 0.3543], ["Si", 0.1667, 0.3333, 0.3543], ["Si", 0.3333, 0.6667, 0.3543], ["Si", 0.3333, 0.1667, 0.3543], ["Si", 0.5, 0.5, 0.3543], ["Si", 0.6667, 0.8333, 0.3543], ["Si", 0.5, 1.0, 0.3543], ["Si", 0.6667, 0.3333, 0.3543], ["Si", 0.8333, 0.6667, 0.3543], ["Si", 0.8333, 0.1667, 0.3543], ["C", 0.1667, 0.6667, 0.3414], ["C", 0.3333, 0.0, 0.3414], ["C", 0.1667, 0.1667, 0.3414], ["C", 0.3333, 0.5, 0.3414], ["C", 0.5, 0.8333, 0.3414], ["C", 0.5, 0.3333, 0.3414], ["C", 0.6667, 0.6667, 0.3414], ["C", 0.8333, 0.0, 0.3414], ["C", 0.6667, 0.1667, 0.3414], ["C", 0.8333, 0.5, 0.3414], ["C", 0.0, 0.8333, 0.3414], ["C", 0.0, 0.3333, 0.3414], ["H", 0.1667, 0.6667, 0.3196], ["H", 0.3333, 0.0, 0.3196], ["H", 0.1667, 0.1667, 0.3196], ["H", 0.3333, 0.5, 0.3196], ["H", 0.5, 0.8333, 0.3196], ["H", 0.5, 0.3333, 0.3196], ["H", 0.6667, 0.6667, 0.3196], ["H", 0.8333, 0.0, 0.3196], ["H", 0.6667, 0.1667, 0.3196], ["H", 0.8333, 0.5, 0.3196], ["H", 0.0, 0.8333, 0.3196], ["H", 0.0, 0.3333, 0.3196], ["Si", 0.004, 0.5034, 0.9992], ["Si", 0.1731, 0.8393, 0.9999], ["Si", 0.0072, 0.0055, 0.0017], ["Si", 0.1709, 0.3367, 0.0016], ["Si", 0.3337, 0.6675, 0.0011], ["Si", 0.3348, 0.1699, 0.0003], ["Si", 0.5051, 0.504, 0.9988], ["Si", 0.6722, 0.8362, 0.9999], ["Si", 0.5034, 0.0036, 0.9994], ["Si", 0.6718, 0.3376, 0.9993], ["Si", 0.8399, 0.674, 0.999], ["Si", 0.8361, 0.1676, 0.9999], ["C", 0.1671, 0.6692, 0.0132], ["C", 0.3375, 0.0041, 0.013], ["C", 0.171, 0.1708, 0.014], ["C", 0.3384, 0.5025, 0.0133], ["C", 0.5038, 0.8363, 0.0123], ["C", 0.5041, 0.3365, 0.0123], ["C", 0.6719, 0.6693, 0.0123], ["C", 0.8373, 0.0025, 0.0133], ["C", 0.6703, 0.1701, 0.0125], ["C", 0.8377, 0.5052, 0.0115], ["C", 0.0043, 0.8366, 0.0131], ["C", 0.0021, 0.337, 0.0128], ["Si", 0.1662, 0.6668, 0.0515], ["Si", 0.3341, 0.0006, 0.0514], ["Si", 0.1675, 0.1674, 0.0521], ["Si", 0.3346, 0.5004, 0.0516], ["Si", 0.5008, 0.8341, 0.0512], ["Si", 0.5007, 0.3338, 0.0511], ["Si", 0.6676, 0.6669, 0.0511], ["Si", 0.8337, 0.0003, 0.0516], ["Si", 0.667, 0.1672, 0.0512], ["Si", 0.8341, 0.501, 0.051], ["Si", 0.0003, 0.8334, 0.0516], ["Si", 0.0001, 0.3343, 0.0514], ["C", 0.1667, 0.5, 0.0642], ["C", 0.3333, 0.8333, 0.0642], ["C", 0.1667, 1.0, 0.0642], ["C", 0.3333, 0.3333, 0.0642], ["C", 0.5, 0.6667, 0.0642], ["C", 0.5, 0.1667, 0.0642], ["C", 0.6667, 0.5, 0.0642], ["C", 0.8333, 0.8333, 0.0642], ["C", 0.6667, 1.0, 0.0642], ["C", 0.8333, 0.3333, 0.0642], ["C", 0.0, 0.6667, 0.0642], ["C", 0.0, 0.1667, 0.0642], ["Si", 0.1667, 0.5, 0.1029], ["Si", 0.3333, 0.8333, 0.1029], ["Si", 0.1667, 1.0, 0.1029], ["Si", 0.3333, 0.3333, 0.1029], ["Si", 0.5, 0.6667, 0.1029], ["Si", 0.5, 0.1667, 0.1029], ["Si", 0.6667, 0.5, 0.1029], ["Si", 0.8333, 0.8333, 0.1029], ["Si", 0.6667, 1.0, 0.1029], ["Si", 0.8333, 0.3333, 0.1029], ["Si", 0.0, 0.6667, 0.1029], ["Si", 0.0, 0.1667, 0.1029], ["C", 0.1667, 0.6667, 0.1158], ["C", 0.3333, 0.0, 0.1158], ["C", 0.1667, 0.1667, 0.1158], ["C", 0.3333, 0.5, 0.1158], ["C", 0.5, 0.8333, 0.1158], ["C", 0.5, 0.3333, 0.1158], ["C", 0.6667, 0.6667, 0.1158], ["C", 0.8333, 0.0, 0.1158], ["C", 0.6667, 0.1667, 0.1158], ["C", 0.8333, 0.5, 0.1158], ["C", 0.0, 0.8333, 0.1158], ["C", 0.0, 0.3333, 0.1158], ["Si", 0.1667, 0.6667, 0.1544], ["Si", 0.3333, 0.0, 0.1544], ["Si", 0.1667, 0.1667, 0.1544], ["Si", 0.3333, 0.5, 0.1544], ["Si", 0.5, 0.8333, 0.1544], ["Si", 0.5, 0.3333, 0.1544], ["Si", 0.6667, 0.6667, 0.1544], ["Si", 0.8333, 0.0, 0.1544], ["Si", 0.6667, 0.1667, 0.1544], ["Si", 0.8333, 0.5, 0.1544], ["Si", 0.0, 0.8333, 0.1544], ["Si", 0.0, 0.3333, 0.1544], ["C", 1.0, 0.5, 0.1672], ["C", 0.1667, 0.8333, 0.1672], ["C", 0.0, 0.0, 0.1672], ["C", 0.1667, 0.3333, 0.1672], ["C", 0.3333, 0.6667, 0.1672], ["C", 0.3333, 0.1667, 0.1672], ["C", 0.5, 0.5, 0.1672], ["C", 0.6667, 0.8333, 0.1672], ["C", 0.5, 1.0, 0.1672], ["C", 0.6667, 0.3333, 0.1672], ["C", 0.8333, 0.6667, 0.1672], ["C", 0.8333, 0.1667, 0.1672], ["Si", 1.0, 0.5, 0.2059], ["Si", 0.1667, 0.8333, 0.2059], ["Si", 0.0, 0.0, 0.2059], ["Si", 0.1667, 0.3333, 0.2059], ["Si", 0.3333, 0.6667, 0.2059], ["Si", 0.3333, 0.1667, 0.2059], ["Si", 0.5, 0.5, 0.2059], ["Si", 0.6667, 0.8333, 0.2059], ["Si", 0.5, 1.0, 0.2059], ["Si", 0.6667, 0.3333, 0.2059], ["Si", 0.8333, 0.6667, 0.2059], ["Si", 0.8333, 0.1667, 0.2059], ["C", 0.1667, 0.6667, 0.2188], ["C", 0.3333, 0.0, 0.2188], ["C", 0.1667, 0.1667, 0.2188], ["C", 0.3333, 0.5, 0.2188], ["C", 0.5, 0.8333, 0.2188], ["C", 0.5, 0.3333, 0.2188], ["C", 0.6667, 0.6667, 0.2188], ["C", 0.8333, 0.0, 0.2188], ["C", 0.6667, 0.1667, 0.2188], ["C", 0.8333, 0.5, 0.2188], ["C", 0.0, 0.8333, 0.2188], ["C", 0.0, 0.3333, 0.2188], ["H", 0.1667, 0.6667, 0.2407], ["H", 0.3333, 0.0, 0.2407], ["H", 0.1667, 0.1667, 0.2407], ["H", 0.3333, 0.5, 0.2407], ["H", 0.5, 0.8333, 0.2407], ["H", 0.5, 0.3333, 0.2407], ["H", 0.6667, 0.6667, 0.2407], ["H", 0.8333, 0.0, 0.2407], ["H", 0.6667, 0.1667, 0.2407], ["H", 0.8333, 0.5, 0.2407], ["H", 0.0, 0.8333, 0.2407], ["H", 0.0, 0.3333, 0.2407], ["Sr", 0.8905, 0.6785, 0.8705], ["O", 0.4827, 0.2429, 0.9157], ["O", 0.674, 0.8364, 0.593], ["Sr", 0.1142, 0.8339, 0.6992], ["Mg", 0.8134, 0.4228, 0.8028], ["Sr", 0.1355, 0.5764, 0.8161], ["O", 0.4603, 0.669, 0.7554], ["O", 0.4482, 0.2131, 0.7076], ["Mg", 0.2898, 0.2332, 0.6943], ["O", 0.9961, 0.4865, 0.593], ["O", 0.4953, 0.2155, 0.84], ["O", 0.3507, 0.2162, 0.7858], ["Mg", 0.0586, 0.05, 0.6602], ["Mg", 0.6097, 0.8888, 0.7497], ["O", 0.4591, 0.484, 0.8285], ["O", 0.0864, 0.2719, 0.7925], ["O", 0.6615, 0.3426, 0.5936], ["Sr", 0.4992, 0.3798, 0.8731], ["Sr", 0.5017, 0.0033, 0.8103], ["O", 0.3315, 0.1699, 0.9667], ["O", 0.9254, 0.1252, 0.6509], ["Sr", 0.6741, 0.4086, 0.6912], ["O", 0.9355, 0.0036, 0.9171], ["O", 0.3189, 0.6576, 0.9686], ["Mg", 0.9893, 0.162, 0.6122], ["O", 0.6785, 0.9213, 0.7102], ["O", 0.0068, 0.5072, 0.9644], ["Mg", 0.4999, 0.1743, 0.951], ["Mg", 0.5327, 0.6565, 0.8502], ["Mg", 0.7375, 0.9761, 0.6695], ["O", 0.4898, 0.4881, 0.5958], ["Sr", 0.4954, 0.8168, 0.9384], ["O", 0.9937, 0.0004, 0.5951], ["Sr", 0.8337, 0.3036, 0.9298], ["O", 0.7121, 0.8035, 0.6499], ["O", 0.8421, 0.1644, 0.9668], ["Mg", 0.166, 0.5029, 0.61], ["Sr", 0.0009, 0.6436, 0.6273], ["Mg", 0.1753, 0.5006, 0.9469], ["O", 0.0708, 0.8339, 0.7484], ["O", 0.2501, 0.2297, 0.6511], ["O", 0.8552, 0.6891, 0.9641], ["Sr", 0.5978, 0.1592, 0.8788], ["Sr", 0.0916, 0.3515, 0.6768], ["Mg", 0.8535, 0.8687, 0.9485], ["O", 0.0945, 0.0644, 0.6991], ["O", 0.1732, 0.8446, 0.9667], ["O", 0.7478, 0.5219, 0.6477], ["O", 0.2415, 0.2886, 0.8829], ["Sr", 0.1766, 0.9973, 0.9296], ["O", 0.3325, 0.1744, 0.5937], ["O", 0.0624, 0.3201, 0.9202], ["O", 0.8403, 0.166, 0.5924], ["Sr", 0.6817, 0.5163, 0.9316], ["Sr", 0.705, 0.2006, 0.6239], ["O", 0.7737, 0.3413, 0.7273], ["O", 0.1524, 0.5388, 0.6475], ["Sr", 0.2621, 0.7546, 0.7565], ["O", 0.8989, 0.5164, 0.8369], ["O", 0.1343, 0.5168, 0.8634], ["O", 0.3109, 0.5926, 0.9153], ["O", 0.4999, 0.0027, 0.5962], ["Sr", 0.2923, 0.3811, 0.7603], ["Sr", 0.7358, 0.9246, 0.878], ["O", 0.5809, 0.0127, 0.6573], ["Mg", 0.8105, 0.7122, 0.666], ["Sr", 0.4398, 0.6582, 0.7042], ["Sr", 0.1482, 0.9652, 0.7889], ["Mg", 0.3236, 0.3208, 0.6147], ["O", 0.5141, 0.9228, 0.8933], ["O", 0.1614, 0.8238, 0.5945], ["O", 0.7356, 0.2156, 0.7964], ["O", 0.8274, 0.6721, 0.5946], ["Sr", 0.509, 0.0201, 0.7032], ["Sr", 0.8946, 0.9136, 0.7281], ["Sr", 0.9015, 0.2703, 0.7591], ["O", 0.1632, 0.329, 0.5951], ["O", 0.0179, 0.0136, 0.9682], ["O", 0.9906, 0.5089, 0.7767], ["Mg", 0.5108, 0.3451, 0.8099], ["O", 0.5119, 0.5067, 0.9655], ["O", 0.3272, 0.6581, 0.5929], ["O", 0.0676, 0.7587, 0.9101], ["O", 0.2512, 0.8312, 0.8061], ["O", 0.6116, 0.8377, 0.8314], ["O", 0.2804, 0.4003, 0.7102], ["O", 0.5035, 0.011, 0.966], ["O", 0.0155, 0.8517, 0.6524], ["Mg", 0.8274, 0.838, 0.6142], ["O", 0.6752, 0.3385, 0.9654], ["O", 0.8453, 0.1964, 0.8765], ["O", 0.4978, 0.9819, 0.7579], ["O", 0.7821, 0.9246, 0.7713], ["O", 0.9838, 0.0393, 0.8514], ["Mg", 0.0278, 0.684, 0.9473], ["Sr", 0.2098, 0.2469, 0.8318], ["Sr", 0.6226, 0.6837, 0.7914], ["Mg", 0.1965, 0.4387, 0.891], ["Mg", 0.665, 0.5031, 0.6118], ["Sr", 0.8507, 0.0749, 0.8138], ["O", 0.3044, 0.7803, 0.7076], ["Mg", 0.0181, 0.1567, 0.8866], ["Sr", 0.3056, 0.0037, 0.6242], ["O", 0.6731, 0.4733, 0.7856], ["Sr", 0.8625, 0.5845, 0.7485], ["Sr", 0.5462, 0.2274, 0.7548], ["O", 0.823, 0.6742, 0.7045], ["O", 0.684, 0.8366, 0.9666], ["O", 0.7933, 0.4425, 0.8944], ["Mg", 0.0008, 0.1655, 0.948], ["Mg", 0.9179, 0.4043, 0.8667], ["O", 0.1669, 0.3332, 0.9682], ["Sr", 0.3351, 0.3538, 0.9344], ["Sr", 0.5002, 0.8008, 0.6253], ["O", 0.6478, 0.6495, 0.8809], ["Sr", 0.2649, 0.7496, 0.8856]]}, "structure_after_r2scan": {"lattice_angstrom": [[9.228, 5.328, 0.0], [-9.228, 5.328, 0.0], [0.0, 0.0, 48.917]], "sites_fractional": [["Si", 0.9963, 0.4954, 0.5597], ["Si", 0.1638, 0.8286, 0.561], ["Si", 0.998, 0.9973, 0.5607], ["Si", 0.1638, 0.3301, 0.5595], ["Si", 0.3306, 0.6651, 0.5597], ["Si", 0.3326, 0.1653, 0.5599], ["Si", 0.4955, 0.497, 0.5611], ["Si", 0.6661, 0.8328, 0.5598], ["Si", 0.4983, 0.9988, 0.5619], ["Si", 0.6638, 0.3329, 0.5599], ["Si", 0.8318, 0.6664, 0.5602], ["Si", 0.8317, 0.164, 0.5591], ["C", 0.1638, 0.6639, 0.5471], ["C", 0.3315, 0.9975, 0.5482], ["C", 0.1645, 0.1642, 0.5477], ["C", 0.3308, 0.4973, 0.5477], ["C", 0.4985, 0.8329, 0.5479], ["C", 0.4976, 0.3327, 0.5472], ["C", 0.6632, 0.6633, 0.5478], ["C", 0.833, 0.9981, 0.5468], ["C", 0.6644, 0.1654, 0.5479], ["C", 0.8317, 0.4997, 0.5475], ["C", 0.9987, 0.832, 0.5479], ["C", 0.9989, 0.3307, 0.5468], ["Si", 0.1661, 0.6664, 0.5088], ["Si", 0.3332, 0.9994, 0.5093], ["Si", 0.1659, 0.166, 0.5089], ["Si", 0.333, 0.4993, 0.5089], ["Si", 0.4997, 0.8337, 0.5091], ["Si", 0.4996, 0.3334, 0.5088], ["Si", 0.6657, 0.6655, 0.509], ["Si", 0.8335, 0.9995, 0.5086], ["Si", 0.6657, 0.1661, 0.5091], ["Si", 0.8332, 0.5002, 0.5088], ["Si", 0.9997, 0.8331, 0.5091], ["Si", 0.0002, 0.333, 0.5085], ["C", 0.1667, 0.5, 0.496], ["C", 0.3333, 0.8333, 0.496], ["C", 0.1667, 1.0, 0.496], ["C", 0.3333, 0.3333, 0.496], ["C", 0.5, 0.6667, 0.496], ["C", 0.5, 0.1667, 0.496], ["C", 0.6667, 0.5, 0.496], ["C", 0.8333, 0.8333, 0.496], ["C", 0.6667, 1.0, 0.496], ["C", 0.8333, 0.3333, 0.496], ["C", 0.0, 0.6667, 0.496], ["C", 0.0, 0.1667, 0.496], ["Si", 0.1667, 0.5, 0.4573], ["Si", 0.3333, 0.8333, 0.4573], ["Si", 0.1667, 1.0, 0.4573], ["Si", 0.3333, 0.3333, 0.4573], ["Si", 0.5, 0.6667, 0.4573], ["Si", 0.5, 0.1667, 0.4573], ["Si", 0.6667, 0.5, 0.4573], ["Si", 0.8333, 0.8333, 0.4573], ["Si", 0.6667, 1.0, 0.4573], ["Si", 0.8333, 0.3333, 0.4573], ["Si", 0.0, 0.6667, 0.4573], ["Si", 0.0, 0.1667, 0.4573], ["C", 0.1667, 0.6667, 0.4444], ["C", 0.3333, 0.0, 0.4444], ["C", 0.1667, 0.1667, 0.4444], ["C", 0.3333, 0.5, 0.4444], ["C", 0.5, 0.8333, 0.4444], ["C", 0.5, 0.3333, 0.4444], ["C", 0.6667, 0.6667, 0.4444], ["C", 0.8333, 0.0, 0.4444], ["C", 0.6667, 0.1667, 0.4444], ["C", 0.8333, 0.5, 0.4444], ["C", 0.0, 0.8333, 0.4444], ["C", 0.0, 0.3333, 0.4444], ["Si", 0.1667, 0.6667, 0.4058], ["Si", 0.3333, 0.0, 0.4058], ["Si", 0.1667, 0.1667, 0.4058], ["Si", 0.3333, 0.5, 0.4058], ["Si", 0.5, 0.8333, 0.4058], ["Si", 0.5, 0.3333, 0.4058], ["Si", 0.6667, 0.6667, 0.4058], ["Si", 0.8333, 0.0, 0.4058], ["Si", 0.6667, 0.1667, 0.4058], ["Si", 0.8333, 0.5, 0.4058], ["Si", 0.0, 0.8333, 0.4058], ["Si", 0.0, 0.3333, 0.4058], ["C", 1.0, 0.5, 0.393], ["C", 0.1667, 0.8333, 0.393], ["C", 0.0, 0.0, 0.393], ["C", 0.1667, 0.3333, 0.393], ["C", 0.3333, 0.6667, 0.393], ["C", 0.3333, 0.1667, 0.393], ["C", 0.5, 0.5, 0.393], ["C", 0.6667, 0.8333, 0.393], ["C", 0.5, 1.0, 0.393], ["C", 0.6667, 0.3333, 0.393], ["C", 0.8333, 0.6667, 0.393], ["C", 0.8333, 0.1667, 0.393], ["Si", 1.0, 0.5, 0.3543], ["Si", 0.1667, 0.8333, 0.3543], ["Si", 0.0, 0.0, 0.3543], ["Si", 0.1667, 0.3333, 0.3543], ["Si", 0.3333, 0.6667, 0.3543], ["Si", 0.3333, 0.1667, 0.3543], ["Si", 0.5, 0.5, 0.3543], ["Si", 0.6667, 0.8333, 0.3543], ["Si", 0.5, 1.0, 0.3543], ["Si", 0.6667, 0.3333, 0.3543], ["Si", 0.8333, 0.6667, 0.3543], ["Si", 0.8333, 0.1667, 0.3543], ["C", 0.1667, 0.6667, 0.3414], ["C", 0.3333, 0.0, 0.3414], ["C", 0.1667, 0.1667, 0.3414], ["C", 0.3333, 0.5, 0.3414], ["C", 0.5, 0.8333, 0.3414], ["C", 0.5, 0.3333, 0.3414], ["C", 0.6667, 0.6667, 0.3414], ["C", 0.8333, 0.0, 0.3414], ["C", 0.6667, 0.1667, 0.3414], ["C", 0.8333, 0.5, 0.3414], ["C", 0.0, 0.8333, 0.3414], ["C", 0.0, 0.3333, 0.3414], ["H", 0.1667, 0.6667, 0.3196], ["H", 0.3333, 0.0, 0.3196], ["H", 0.1667, 0.1667, 0.3196], ["H", 0.3333, 0.5, 0.3196], ["H", 0.5, 0.8333, 0.3196], ["H", 0.5, 0.3333, 0.3196], ["H", 0.6667, 0.6667, 0.3196], ["H", 0.8333, 0.0, 0.3196], ["H", 0.6667, 0.1667, 0.3196], ["H", 0.8333, 0.5, 0.3196], ["H", 0.0, 0.8333, 0.3196], ["H", 0.0, 0.3333, 0.3196], ["Si", 0.0013, 0.5008, 0.9994], ["Si", 0.1714, 0.838, 1.0], ["Si", 0.0048, 0.0036, 0.0016], ["Si", 0.1682, 0.3345, 0.0016], ["Si", 0.3309, 0.6651, 0.0009], ["Si", 0.3318, 0.1682, 0.0005], ["Si", 0.502, 0.5019, 0.9988], ["Si", 0.6691, 0.834, 0.9998], ["Si", 0.5012, 0.0017, 0.9993], ["Si", 0.6692, 0.3355, 0.9994], ["Si", 0.8367, 0.6717, 0.9995], ["Si", 0.8332, 0.1656, 0.9999], ["C", 0.1653, 0.6678, 0.013], ["C", 0.3358, 0.0029, 0.0129], ["C", 0.1684, 0.169, 0.014], ["C", 0.3358, 0.5007, 0.0132], ["C", 0.5011, 0.8343, 0.012], ["C", 0.5019, 0.3349, 0.0122], ["C", 0.6688, 0.6674, 0.0123], ["C", 0.8349, 0.0006, 0.0131], ["C", 0.6681, 0.1684, 0.0124], ["C", 0.8353, 0.5031, 0.0115], ["C", 0.0025, 0.8352, 0.0129], ["C", 1.0, 0.3348, 0.0127], ["Si", 0.1659, 0.6666, 0.0515], ["Si", 0.3339, 0.0004, 0.0514], ["Si", 0.1671, 0.1671, 0.0521], ["Si", 0.3341, 0.4999, 0.0515], ["Si", 0.5003, 0.8337, 0.0511], ["Si", 0.5003, 0.3335, 0.0511], ["Si", 0.667, 0.6665, 0.0512], ["Si", 0.8333, 0.9999, 0.0515], ["Si", 0.6666, 0.1668, 0.0512], ["Si", 0.8337, 0.5006, 0.0511], ["Si", 0.0001, 0.8332, 0.0515], ["Si", 0.9998, 0.3339, 0.0514], ["C", 0.1667, 0.5, 0.0642], ["C", 0.3333, 0.8333, 0.0642], ["C", 0.1667, 1.0, 0.0642], ["C", 0.3333, 0.3333, 0.0642], ["C", 0.5, 0.6667, 0.0642], ["C", 0.5, 0.1667, 0.0642], ["C", 0.6667, 0.5, 0.0642], ["C", 0.8333, 0.8333, 0.0642], ["C", 0.6667, 1.0, 0.0642], ["C", 0.8333, 0.3333, 0.0642], ["C", 0.0, 0.6667, 0.0642], ["C", 0.0, 0.1667, 0.0642], ["Si", 0.1667, 0.5, 0.1029], ["Si", 0.3333, 0.8333, 0.1029], ["Si", 0.1667, 1.0, 0.1029], ["Si", 0.3333, 0.3333, 0.1029], ["Si", 0.5, 0.6667, 0.1029], ["Si", 0.5, 0.1667, 0.1029], ["Si", 0.6667, 0.5, 0.1029], ["Si", 0.8333, 0.8333, 0.1029], ["Si", 0.6667, 1.0, 0.1029], ["Si", 0.8333, 0.3333, 0.1029], ["Si", 0.0, 0.6667, 0.1029], ["Si", 0.0, 0.1667, 0.1029], ["C", 0.1667, 0.6667, 0.1158], ["C", 0.3333, 0.0, 0.1158], ["C", 0.1667, 0.1667, 0.1158], ["C", 0.3333, 0.5, 0.1158], ["C", 0.5, 0.8333, 0.1158], ["C", 0.5, 0.3333, 0.1158], ["C", 0.6667, 0.6667, 0.1158], ["C", 0.8333, 0.0, 0.1158], ["C", 0.6667, 0.1667, 0.1158], ["C", 0.8333, 0.5, 0.1158], ["C", 0.0, 0.8333, 0.1158], ["C", 0.0, 0.3333, 0.1158], ["Si", 0.1667, 0.6667, 0.1544], ["Si", 0.3333, 0.0, 0.1544], ["Si", 0.1667, 0.1667, 0.1544], ["Si", 0.3333, 0.5, 0.1544], ["Si", 0.5, 0.8333, 0.1544], ["Si", 0.5, 0.3333, 0.1544], ["Si", 0.6667, 0.6667, 0.1544], ["Si", 0.8333, 0.0, 0.1544], ["Si", 0.6667, 0.1667, 0.1544], ["Si", 0.8333, 0.5, 0.1544], ["Si", 0.0, 0.8333, 0.1544], ["Si", 0.0, 0.3333, 0.1544], ["C", 1.0, 0.5, 0.1672], ["C", 0.1667, 0.8333, 0.1672], ["C", 0.0, 0.0, 0.1672], ["C", 0.1667, 0.3333, 0.1672], ["C", 0.3333, 0.6667, 0.1672], ["C", 0.3333, 0.1667, 0.1672], ["C", 0.5, 0.5, 0.1672], ["C", 0.6667, 0.8333, 0.1672], ["C", 0.5, 1.0, 0.1672], ["C", 0.6667, 0.3333, 0.1672], ["C", 0.8333, 0.6667, 0.1672], ["C", 0.8333, 0.1667, 0.1672], ["Si", 1.0, 0.5, 0.2059], ["Si", 0.1667, 0.8333, 0.2059], ["Si", 0.0, 0.0, 0.2059], ["Si", 0.1667, 0.3333, 0.2059], ["Si", 0.3333, 0.6667, 0.2059], ["Si", 0.3333, 0.1667, 0.2059], ["Si", 0.5, 0.5, 0.2059], ["Si", 0.6667, 0.8333, 0.2059], ["Si", 0.5, 1.0, 0.2059], ["Si", 0.6667, 0.3333, 0.2059], ["Si", 0.8333, 0.6667, 0.2059], ["Si", 0.8333, 0.1667, 0.2059], ["C", 0.1667, 0.6667, 0.2188], ["C", 0.3333, 0.0, 0.2188], ["C", 0.1667, 0.1667, 0.2188], ["C", 0.3333, 0.5, 0.2188], ["C", 0.5, 0.8333, 0.2188], ["C", 0.5, 0.3333, 0.2188], ["C", 0.6667, 0.6667, 0.2188], ["C", 0.8333, 0.0, 0.2188], ["C", 0.6667, 0.1667, 0.2188], ["C", 0.8333, 0.5, 0.2188], ["C", 0.0, 0.8333, 0.2188], ["C", 0.0, 0.3333, 0.2188], ["H", 0.1667, 0.6667, 0.2407], ["H", 0.3333, 0.0, 0.2407], ["H", 0.1667, 0.1667, 0.2407], ["H", 0.3333, 0.5, 0.2407], ["H", 0.5, 0.8333, 0.2407], ["H", 0.5, 0.3333, 0.2407], ["H", 0.6667, 0.6667, 0.2407], ["H", 0.8333, 0.0, 0.2407], ["H", 0.6667, 0.1667, 0.2407], ["H", 0.8333, 0.5, 0.2407], ["H", 0.0, 0.8333, 0.2407], ["H", 0.0, 0.3333, 0.2407], ["Sr", 0.8783, 0.6755, 0.8718], ["O", 0.4678, 0.2317, 0.9155], ["O", 0.6752, 0.8355, 0.5928], ["Sr", 0.1084, 0.8244, 0.6978], ["Mg", 0.8107, 0.4136, 0.8027], ["Sr", 0.127, 0.598, 0.8179], ["O", 0.4513, 0.6583, 0.7551], ["O", 0.4489, 0.2121, 0.7079], ["Mg", 0.2859, 0.2263, 0.694], ["O", 0.9954, 0.4833, 0.5928], ["O", 0.4809, 0.208, 0.84], ["O", 0.3609, 0.213, 0.7836], ["Mg", 0.0569, 0.0449, 0.6597], ["Mg", 0.6016, 0.8757, 0.7493], ["O", 0.4495, 0.4752, 0.8273], ["O", 0.0761, 0.2134, 0.7893], ["O", 0.6608, 0.3416, 0.5931], ["Sr", 0.4913, 0.3755, 0.8735], ["Sr", 0.4895, 0.0046, 0.81], ["O", 0.3264, 0.1686, 0.9668], ["O", 0.9224, 0.1188, 0.6506], ["Sr", 0.6766, 0.3972, 0.6901], ["O", 0.9241, 0.9959, 0.9168], ["O", 0.314, 0.6525, 0.9683], ["Mg", 0.9874, 0.1582, 0.6115], ["O", 0.6685, 0.908, 0.7096], ["O", 0.0014, 0.5026, 0.9644], ["Mg", 0.4935, 0.1714, 0.9516], ["Mg", 0.5173, 0.6465, 0.8494], ["Mg", 0.7318, 0.9684, 0.6687], ["O", 0.4878, 0.4869, 0.5956], ["Sr", 0.4896, 0.8125, 0.939], ["O", 0.9936, 0.9979, 0.5948], ["Sr", 0.828, 0.3015, 0.9307], ["O", 0.7064, 0.795, 0.6498], ["O", 0.8367, 0.1616, 0.9666], ["Mg", 0.1648, 0.4993, 0.6099], ["Sr", 0.9985, 0.6402, 0.626], ["Mg", 0.169, 0.495, 0.9473], ["O", 0.0642, 0.8226, 0.7466], ["O", 0.2499, 0.2234, 0.651], ["O", 0.8503, 0.6855, 0.9644], ["Sr", 0.5879, 0.1546, 0.8792], ["Sr", 0.0816, 0.3429, 0.677], ["Mg", 0.8483, 0.8639, 0.949], ["O", 0.0902, 0.0545, 0.6989], ["O", 0.1718, 0.8424, 0.9666], ["O", 0.744, 0.5129, 0.6471], ["O", 0.2304, 0.2832, 0.8812], ["Sr", 0.1715, 0.9949, 0.9306], ["O", 0.3317, 0.1719, 0.5933], ["O", 0.0526, 0.3119, 0.9195], ["O", 0.8391, 0.1637, 0.5922], ["Sr", 0.6766, 0.5126, 0.9329], ["Sr", 0.7009, 0.1977, 0.6226], ["O", 0.7829, 0.3323, 0.7262], ["O", 0.1503, 0.5329, 0.6478], ["Sr", 0.2584, 0.7525, 0.7566], ["O", 0.8862, 0.5162, 0.8367], ["O", 0.1221, 0.518, 0.8638], ["O", 0.3029, 0.5844, 0.915], ["O", 0.4988, 0.001, 0.5957], ["Sr", 0.2902, 0.3719, 0.7597], ["Sr", 0.7228, 0.9164, 0.8782], ["O", 0.5787, 0.012, 0.6575], ["Mg", 0.8045, 0.7023, 0.6652], ["Sr", 0.4285, 0.6487, 0.703], ["Sr", 0.1377, 0.9807, 0.7838], ["Mg", 0.3218, 0.3171, 0.614], ["O", 0.5037, 0.9173, 0.893], ["O", 0.1592, 0.8206, 0.5942], ["O", 0.7337, 0.2069, 0.7963], ["O", 0.8268, 0.6694, 0.5944], ["Sr", 0.5031, 0.0118, 0.703], ["Sr", 0.8835, 0.8979, 0.7264], ["Sr", 0.9015, 0.2553, 0.7595], ["O", 0.1617, 0.3261, 0.5949], ["O", 0.0138, 0.0104, 0.9679], ["O", 0.9934, 0.4955, 0.7776], ["Mg", 0.5083, 0.3414, 0.8096], ["O", 0.5067, 0.5027, 0.9654], ["O", 0.3245, 0.6559, 0.5929], ["O", 0.054, 0.7509, 0.911], ["O", 0.2369, 0.8429, 0.8046], ["O", 0.5963, 0.8275, 0.8305], ["O", 0.2699, 0.3903, 0.7103], ["O", 0.5008, 0.0088, 0.9657], ["O", 0.0089, 0.8451, 0.652], ["Mg", 0.8275, 0.8355, 0.6136], ["O", 0.6707, 0.336, 0.9653], ["O", 0.8356, 0.1913, 0.8751], ["O", 0.4953, 0.9748, 0.7577], ["O", 0.7738, 0.906, 0.7703], ["O", 0.9699, 0.0253, 0.8517], ["Mg", 0.0223, 0.6807, 0.9487], ["Sr", 0.2035, 0.2196, 0.8321], ["Sr", 0.6159, 0.6719, 0.7909], ["Mg", 0.1844, 0.432, 0.8904], ["Mg", 0.6631, 0.5008, 0.611], ["Sr", 0.8374, 0.0527, 0.8134], ["O", 0.2985, 0.7742, 0.708], ["Mg", 0.0063, 0.1491, 0.8864], ["Sr", 0.3032, 0.0002, 0.6232], ["O", 0.673, 0.4658, 0.7847], ["Sr", 0.866, 0.573, 0.7479], ["Sr", 0.5524, 0.2235, 0.7543], ["O", 0.8184, 0.661, 0.7038], ["O", 0.6782, 0.8327, 0.9664], ["O", 0.7773, 0.4326, 0.8938], ["Mg", 0.9941, 0.1609, 0.9481], ["Mg", 0.905, 0.3998, 0.8664], ["O", 0.1619, 0.3291, 0.968], ["Sr", 0.3293, 0.3515, 0.9345], ["Sr", 0.5005, 0.802, 0.6236], ["O", 0.6339, 0.6438, 0.8802], ["Sr", 0.2539, 0.7443, 0.888]]}, "definitions": "The barrier for holes is the channel's valence edge less the insulator's, and that for electrons is the insulator's conduction edge less the channel's. By our own rule, the glass's valence edge passes over one filled level for every 20 anions, which in oxides usually puts it 0.2 to 0.7 eV under the highest, and with nitrogen can put it further. Its conduction edge passes over up to as many empty levels that are spread over fewer than ten atoms.", "run_times": ["r²SCAN and HSE06 on the channel's crystal (8 atoms): 8 s on 16 vCPUs (Intel Xeon).", "melt, quench and vibrations of the glass with PET-MAD, 6 runs (110 atoms): 2,054 to 2,183 s each on 4 vCPUs (AMD EPYC).", "r²SCAN relaxation of the glass in the DFT code, 6 runs (110 atoms): 175 to 475 s each on 16 vCPUs (Intel Xeon).", "levels of the glass in the DFT code, once with HSE06 and twice with dielectric-dependent PBE0, 6 runs (110 atoms): 543 to 768 s each on 16 vCPUs (Intel Xeon).", "melt and quench of the insulator on the channel with PET-MAD, 10 runs (284 atoms): 494 to 1,545 s each on 16 vCPUs (AMD EPYC, Intel Xeon).", "r²SCAN relaxation of the stack in the DFT code, 10 runs (380 atoms): 333 to 2,062 s each on 16 vCPUs (Intel Xeon)."]}